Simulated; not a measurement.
{"step": "CHCHCH* → C2H2* + CH*", "face": "NiAl(110)", "about": "Part of a network of reactions for the thermal atomic layer deposition of NiAl on itself. The slab was cut from the crystal at rev-vdW-DF2's lattice (a = 2.881 Å), and is 6.2 Å thick, with its lowest 50% of atoms held and Al and Ni outermost. In rev-vdW-DF2 it had the lowest surface energy of 8 endings of 5 low-index faces that aren't polar, each in its smallest cell, at chemical potentials midway between those of the film's equilibria with its two neighbouring solids. In rev-vdW-DF2's tests of this slab with Cl, CO and an adatom, a finer k-mesh than the energies' moved an energy of adsorption by up to 0.02 eV (1.2%), a wider cell (where the site was the same) by 0.01 eV (1.1%), and more held layers by 0.04 eV (2.9%), where the percentages are of those energies' mean size.", "method": "Plane-wave PAW DFT in our DFT code. rev-vdW-DF2 made the structures and vibrations, from starts that learned potentials proposed, and r²SCAN+rVV10, optB88-vdW and RPBE are single points on those structures. optB88-vdW is close kin to rev-vdW-DF2, so their agreement shows little, and RPBE has no dispersion, so it binds large fragments too weakly. A star marks what is adsorbed. Each fragment is alone in its cell on a clean face, where a film that grows is crowded and rough. Energies are electronic, with no zero-point energy unless they say so. The slab is Al32Ni32, with its lowest 32 atoms held, in a cell of 0.94 nm² by 22.5 Å, with a dipole correction. Its k-mesh is 2×2 shifted for structures and 3×3 for energies, which are extrapolated from a Gaussian smearing of 0.2 eV. Each energy had a search for lower electronic states. rev-vdW-DF2's also tested for a magnet, and the other methods have spin only where it found one. Wavenumbers are with the slab held still, so by the reduced mass the stretch of a bond to one of its atoms is too low, by up to about half where that atom is much the lighter. Reactants and products are each at their lowest found, and apart, from runs that aren't among those timed here. Atoms count as bonded within 1.22 times the sum of their covalent radii plus 0.1 Å, and hollows of different stacking aren't told apart.", "search": "The learned potential PET-MAD began 18 scans and 40 guesses with the bonds half made, and refined the lowest, which it also tried at 24 other places. Another learned potential climbed from 32 copies of the lowest tops. DFT tried 1 of the lowest paths, and a lower one may exist. Moves between sites and conformers are taken to be faster than the step. One calculator jumped between all these structures, which is the likely cause of any warning on its trajectory's energy.", "known_errors": ["Against 15 barriers of small molecules on Ru, Rh, Ir and NiAl, derived from measurements (three are those of functionals that match molecular beams, one of them RPBE), the mean absolute error was 0.41 eV (46% of the mean size) in rev-vdW-DF2, 0.50 (55%) in r²SCAN+rVV10, 0.35 (39%) in optB88-vdW and 0.16 (18%) in RPBE. On average rev-vdW-DF2 put the 7 from the gas 0.56 eV (77%) too low, the 5 splittings on the surface 0.29 eV (31%) too low and the 3 recombinations 0.28 eV (22%) too high. In rev-vdW-DF2, 29 differences between them of over 0.2 eV (0.87 on average) were 58% off, and 86% had the right sign. So rev-vdW-DF2 missed our pass mark (0.2 eV and 25%, with differences under 50% off and 85% right in sign). RPBE met it. Trends between faces are barely tested. No measured case had a halogen, a precursor or a large ligand, or was on Mo or a silicide.", "A random 162 steps were searched again on PET-MAD alone, about three times as hard and from another seed. In rev-vdW-DF2 its top was over 0.1 eV lower (about 14% of a typical barrier) in 24, and that much higher in 11. Only 10 of the lower ones were converged saddles that lead to the products, and those were at most 0.5 eV lower.", "As a test of the program alone, VASP made r²SCAN+rVV10 single points on the same structures for 1099 steps of smaller fragments without spin. Its barriers differed from our DFT code's by a mean 0.004 eV (0.6% of their mean size), and by at most 0.03."], "outcome": "The top is a saddle that was converged on DFT's forces, with a negative curvature along its mode. DFT relaxations from its two sides gave the structures before and after it. Those could stop at 0.05 eV/Å, so either may be a shelf and no true minimum.", "top_above_the_reactants_eV": {"rev-vdW-DF2": 0.96, "r²SCAN+rVV10": 0.92, "optB88-vdW": 1.05, "RPBE": 0.91, "range": "0.14 eV, 15% of their mean size (0.13 eV without RPBE)"}, "reaction_energy_eV": {"rev-vdW-DF2": 0.06, "r²SCAN+rVV10": 0.0, "optB88-vdW": 0.09, "RPBE": 0.0, "range": "0.09 eV, of values near zero (0.09 eV without RPBE)", "signs": "too near zero to tell"}, "rates": {"about": "By transition-state theory, at kT/h over the highest in free energy of the top and the two sides, with no tunnelling, diffusion or count of equivalent paths. Where two fragments meet, a constant is per site, and is to be multiplied by both coverages. The adsorbate's atoms vibrate harmonically on a rigid slab, with imaginary modes and those under 50 cm⁻¹ raised to that, which understates the entropy of what is loosely bound.", "°C": [200, 300, 400], "forward": {"rev-vdW-DF2_zero_point_change_to_the_top_eV": -0.08, "rev-vdW-DF2_prefactor_over_the_top_at_300_°C_per_s": "5.2e+12", "log10_rate_constant_per_s": {"rev-vdW-DF2": [3.2, 4.9, 6.1], "r²SCAN+rVV10": [3.6, 5.3, 6.4], "optB88-vdW": [2.2, 4.1, 5.4], "RPBE": [3.8, 5.4, 6.5], "range": [1.6, 1.3, 1.1], "range_without_RPBE": [1.4, 1.2, 1.0]}}, "backward": {"rev-vdW-DF2_zero_point_change_to_the_top_eV": 0.0, "rev-vdW-DF2_prefactor_over_the_top_at_300_°C_per_s": "6.8e+12", "log10_rate_constant_per_s": {"rev-vdW-DF2": [3.2, 4.9, 6.1], "r²SCAN+rVV10": [3.0, 4.7, 5.9], "optB88-vdW": [2.5, 4.4, 5.6], "RPBE": [3.2, 4.9, 6.1], "range": [0.7, 0.5, 0.5], "range_without_RPBE": [0.7, 0.5, 0.5]}}}, "in_rev-vdW-DF2": {"apart": {"CHCHCH*": "C to 1 Al and 1 Ni (×2); C to 1 Ni", "CH*": "C to 2 Al and 2 Ni", "C2H2*": "C to 1 Al and 2 Ni (×2)"}, "along_the_path": {"before": {"eV_against_the_top_on_the_structures_mesh": -0.79, "parting_C1–C3_Å": 1.41, "bonded": "C to 1 Al and 1 Ni; C to 1 Al; C to 2 Al and 1 Ni"}, "top": {"eV_against_the_top_on_the_structures_mesh": 0.0, "parting_C1–C3_Å": 1.9, "bonded": "C to 2 Al and 2 Ni; C to 2 Al and 1 Ni (×2)"}, "after": {"eV_against_the_top_on_the_structures_mesh": -0.32, "parting_C1–C3_Å": 2.52, "bonded": "C to 2 Al and 2 Ni; C to 2 Al and 1 Ni (×2)"}}, "at_the_top": {"bonds_to_the_slab_Å": {"C1–Ni(s)": [1.98, 1.98], "C1–Al(s)": [2.15, 2.23], "C3–Ni(s)": [1.93], "C3–Al(s)": [2.33, 2.34], "C5–Ni(s)": [2.01], "C5–Al(s)": [2.12, 2.15]}, "own_bonds_Å": {"C1–H2": 1.1, "C1–C3": 1.9, "C3–H4": 1.1, "C3–C5": 1.44, "C5–H6": 1.1}, "bader_charge_e": -2.27, "bader_charges_e": {"C1": -1.15, "H2": 0.05, "C3": -0.37, "H4": 0.06, "C5": -0.92, "H6": 0.05}, "work_function_eV": {"clean": 4.89, "with_it": 4.31}, "d_band_centre_of_the_bonded_atoms_when_clean_eV": -1.53, "largest_move_of_a_slab_atom_Å": 0.31, "wavenumbers_cm-1": "367i 261 285 363 410 423 486 572 704 749 893 952 1060 1106 1190 2959 2997 3013", "structure_Å": "C1 0.00 0.00 0.97; H2 -0.06 0.27 2.03; C3 0.09 -1.83 1.45; H4 -0.38 -1.80 2.44; C5 1.30 -2.61 1.35; H6 1.70 -2.97 2.30; Al(s) -1.57 1.13 0.04; Al(s) 1.76 -1.01 0.03; Ni(s) 1.05 1.33 -0.06; Ni(s) -1.01 -1.36 -0.05; Al(s) -0.02 -3.63 -0.02; Ni(s) 2.45 -3.42 -0.09"}}, "run_times": ["a search for a fragment's poses with the learned potential PET-MAD (70 atoms): 299 s on 16 vCPUs (AMD EPYC).", "a search for a step's saddles with the learned potential PET-MAD (70 atoms): 391 s on 16 vCPUs (AMD EPYC).", "rev-vdW-DF2 search for a saddle and its ends in our DFT code, with the learned potential PET-MAD choosing the steps (70 atoms): 289 s on 16 vCPUs (AMD EPYC).", "rev-vdW-DF2 relaxation of a slab in our DFT code (64 atoms): 23 s on 16 vCPUs (AMD EPYC).", "rev-vdW-DF2 single point on a slab in our DFT code, with a search for lower electronic states, 3 runs (64 to 70 atoms): 11 to 159 s each on 16 vCPUs (AMD EPYC).", "r²SCAN+rVV10 single point on a slab in our DFT code, with a search for lower electronic states, 2 runs (64 to 70 atoms): 71 to 99 s each on 16 vCPUs (AMD EPYC).", "optB88-vdW single point on a slab in our DFT code, with a search for lower electronic states, 2 runs (64 to 70 atoms): 18 to 42 s each on 16 vCPUs (AMD EPYC).", "RPBE single point on a slab in our DFT code, with a search for lower electronic states, 2 runs (64 to 70 atoms): 17 to 36 s each on 16 vCPUs (AMD EPYC).", "searches for saddles and their ends with a learned potential, and not DFT (70 atoms): 5 s on one shared H100.", "rev-vdW-DF2 force constants of an adsorbate by finite differences in our DFT code (70 atoms): 397 s on 16 vCPUs (AMD EPYC)."]}